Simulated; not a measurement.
{"formula": "Hf3ZrGe2", "space_group": "Fmm2", "property": "Bader charges", "method": {"name": "r²SCAN, with Bader's analysis of the density", "program": "our DFT code", "known_error": "In our tests on over 100 crystals, our DFT code's and VASP's mean charges of an element differed by 0.01 e in the median, and by about 0.3 e at most, in perchlorates, where our DFT code's match a calculation with all the electrons."}, "notes": ["A Bader charge is not an oxidation state: in a salt it's usually smaller, and in an alloy it also counts how the atoms share the space.", "Our own script averages the atoms' charges, and gives any maximum of the density on a bond between two like atoms of a non-metal or metalloid to those atoms.", "Electrons between the atoms, as in an electride, count as an atom's unless the density has a maximum there.", "The values leave out spin–orbit coupling."], "structure": {"cell": {"a": 5.31, "b": 9.38, "c": 9.35}, "sites": [["Hf", "4a", 0, 0, 0], ["Hf", "8c", 0, 0.1558, 0.3454], ["Zr", "4a", 0, 0, 0.6897], ["Ge", "8b", 0.25, 0.25, 0.0951]], "relaxed_in": "r²SCAN", "starting_structure": "a calculated one from the Open Quantum Materials Database"}, "values": {"mean_charges_e": {"Hf": 0.73, "Zr": 0.99, "Ge": -1.6}, "mean_basin_volumes_Å3": {"Hf": 18.8, "Zr": 17.0, "Ge": 21.5}}, "ground_state": {"method": "r²SCAN", "program": "our DFT code", "energy_above_hull_meV_per_atom": 3, "magnetic_order": "none"}, "run_times": {"this_property": ["Our DFT code, r²SCAN single point with Bader charges (6 atoms, 768 k-points): 49 s on 4 vCPUs (AMD EPYC)."]}}